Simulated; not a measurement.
{"formula": "Ag3In", "space_group": "Pm-3m", "property": "orbital make-up of the electronic states", "method": {"name": "r²SCAN, with Löwdin's projections of the states", "program": "our DFT code", "known_error": "In our tests on 61 crystals, our DFT code and VASP agreed within 0.05 eV on a centre and 1 point on a share nine times in ten, but another choice of orbitals often changes a share by 10 to 60% of itself, and typically moves a centre by 0.1 eV, or by 0.3 for an early metal's d and 0.7 for a metal's p."}, "notes": ["Our DFT code projects the states on free atoms' orbitals, made orthogonal by Löwdin's method, and our own script averages over energy, so counts and shares are approximate.", "A shell's centre is the mean energy of the middle 80% of its filled states, over all its element's atoms, and its marks are the means around their 10% and 90% points. Its count includes its share of the bonds, so a formally empty shell has one too.", "Energies are from the Fermi level, and states are counted down to −12 eV, or −17 for In 5s and In 5p. A shell may have gaps between its marks, so its centre is a mean and needn't be a level. Weight in a distant band can pull a mark far out, and the centre too.", "Densities of states are of both spins, and are converged to about 5%, except beside narrow peaks and in dips. Those at the Fermi level are averaged over about 0.1 eV, so beside a steep edge they take in its tail.", "The rest of the states lies in shells that aren't named, such as most elements' outer s, or in no orbital, as between the atoms. Most metals' empty p shells aren't projected on, so their neighbours' counts and shares take in part of that weight.", "These states are calculated without spin–orbit coupling, which would split In 5p.", "The remaining notes are on the crystal's structure and ground state.", "A real form can lie above another if it is made at high pressure or temperature. DFT can also misrank two forms, as r²SCAN puts rutile above anatase, and hcp Co above bcc."], "caution": "The crystal's structure or ground state is in some doubt; see the notes after the results.", "structure": {"cell": {"a": 4.186}, "sites": [["Ag", "3c", 0, 0.5, 0.5], ["In", "1a", 0, 0, 0]], "relaxed_in": "r²SCAN", "starting_structure": "a measured one from the Crystallography Open Database"}, "values": {"filled_shells": {"Ag 4d": {"electrons_per_atom": 9.8, "centre_eV": -5.12, "lower_mark_eV": -6.2, "upper_mark_eV": -3.9}, "In 5s": {"electrons_per_atom": 1.4, "centre_eV": -5.97, "lower_mark_eV": -8.4, "upper_mark_eV": -1.4}, "In 5p": {"electrons_per_atom": 2.5, "centre_eV": -3.36, "lower_mark_eV": -6.5, "upper_mark_eV": -0.5}}, "states_at_the_fermi_level_per_eV_per_atom": 0.29, "mean_states_per_eV_per_atom_in_ranges_from_the_fermi_level": {"−1.5 to 0 eV": 0.3, "−0.3 to 0 eV": 0.3, "0 to 0.3 eV": 0.29, "0 to 1.5 eV": 0.27}, "shares_at_the_fermi_level_percent": {"In 5p": 49, "Ag 4d": 12, "In 5s": 9, "the rest": 30}, "states_at_the_fermi_level_per_eV_per_atom_of_its_element": {"Ag 4d": 0.047, "In 5s": 0.11, "In 5p": 0.57}}, "ground_state": {"method": "r²SCAN", "program": "our DFT code", "energy_above_hull_meV_per_atom": 13, "magnetic_order": "none"}, "notes_on_the_results": {"notes": ["Within 1.5 eV of the Fermi level the density of states, per eV and atom and averaged over about 0.1 eV, is highest (0.33) at −0.90 eV. Within 1.5 eV of the Fermi level it is lowest (0.26) at the upper end of that range.", "The remaining notes are on the crystal's structure and ground state.", "The crystal lies 13 meV per atom above another structure of this formula, one built by analogy with a form of Au₃In, in space group Pmmn."]}, "run_times": {"this_property": ["Our DFT code, r²SCAN single point with density of states (4 atoms, 9×9×9 k-mesh, 16×16×16 k-mesh for the density of states): 6 s on 4 vCPUs (AMD EPYC)."]}}